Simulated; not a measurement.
{"formula": "HgIn4As4Se", "space_group": "R3m", "property": "Bader charges", "method": {"name": "r²SCAN+rVV10, with Bader's analysis of the density", "program": "our DFT code", "known_error": "In our tests on over 100 crystals, our DFT code's and VASP's mean charges of an element differed by 0.01 e in the median, and by about 0.3 e at most, in perchlorates, where our DFT code's match a calculation with all the electrons."}, "notes": ["Sites are numbered by element in the order of the structure's list, and are given only where an element's atoms differ by 0.05 e or more.", "A Bader charge is not an oxidation state: in a salt it's usually smaller, and in an alloy it also counts how the atoms share the space.", "Our own script averages the atoms' charges, and gives any maximum of the density on a bond between two like atoms of a non-metal or metalloid to those atoms.", "Electrons between the atoms, as in an electride, count as an atom's unless the density has a maximum there.", "The values leave out spin–orbit coupling."], "caution": "The crystal's structure or ground state is in some doubt; see the notes after the results.", "structure": {"cell": {"a": 4.305, "c": 52.924}, "sites": [["Hg", "3a", 0, 0, 0], ["In", "3a", 0, 0, 0.1972], ["In", "3a", 0, 0, 0.3978], ["In", "3a", 0, 0, 0.5965], ["In", "3a", 0, 0, 0.7975], ["As", "3a", 0, 0, 0.0483], ["As", "3a", 0, 0, 0.2471], ["As", "3a", 0, 0, 0.4477], ["As", "3a", 0, 0, 0.8474], ["Se", "3a", 0, 0, 0.6457]], "relaxed_in": "r²SCAN+rVV10", "starting_structure": "a calculated one, made by putting other elements into a structure from the Materials Project or the Crystallography Open Database and relaxing it with the learned potential PET-OMat"}, "values": {"mean_charges_e": {"Hg": 0.33, "In": 0.86, "As": -0.79, "Se": -0.61}, "charges_of_unlike_sites_e": {"In1": 0.83, "In2": 0.84, "In3": 0.92, "In4": 0.84, "As1": -0.65, "As2": -0.83, "As3": -0.84, "As4": -0.84}, "mean_basin_volumes_Å3": {"Hg": 27.8, "In": 23.4, "As": 32.5, "Se": 32.0}}, "ground_state": {"method": "r²SCAN+rVV10", "program": "our DFT code", "energy_above_hull_meV_per_atom": 10, "magnetic_order": "none"}, "notes_on_the_results": {"notes": ["The remaining notes are on the crystal's structure and ground state.", "The ground state's bands, in r²SCAN+rVV10, touch or overlap only slightly, and that functional can close a real gap."]}, "run_times": {"this_property": ["Our DFT code, r²SCAN+rVV10 single point with Bader charges (10 atoms, 361 k-points): 21 s on 16 vCPUs (Intel Xeon)."]}}